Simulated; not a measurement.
{"formula": "Al4Sb3As", "space_group": "P-43m", "property": "band gap under pressure", "method": {"name": "r²SCAN+rVV10, from cells of slightly less and more volume with the shape and atoms relaxed, at 0 K", "program": "dft", "known_error": "In our tests of r²SCAN on nine mostly stiff crystals without moments, the gap's dE/d ln V was on average 1.0 eV from the measured one and its dE/dP 7 meV per GPa, though a soft crystal's error per GPa can be many times that."}, "notes": ["The slopes leave out spin–orbit coupling, which can change them.", "The remaining notes are on the crystal's structure and ground state.", "Without spin–orbit coupling, a narrow gap in r²SCAN+rVV10 of a compound of Sb, Te, Hg or Tl can be too wide as well as too narrow.", "With spin–orbit coupling a gap in r²SCAN+rVV10 is usually too narrow, so it needn't be nearer the real one than the gap without."], "caution": "Some of these results are doubtful; see the notes after them.", "structure": {"cell": {"a": 6.035}, "sites": [["Al", "4e", 0.2402, 0.2402, 0.2402], ["Sb", "3c", 0, 0.5, 0.5], ["As", "1a", 0, 0, 0]], "relaxed_in": "r²SCAN+rVV10", "starting_structure": "an ordered model of a disordered alloy, made by putting other elements into a structure from the Materials Project or the Crystallography Open Database and relaxing it with the learned potential PET-OMat"}, "values": {"gap_slope_with_pressure_meV_per_GPa": 40.3, "gap_slope_with_log_volume_eV": -2.47, "least_direct_gap_slope_with_log_volume_eV": null, "hydrostatic_bulk_modulus_GPa": 61.3}, "ground_state": {"method": "r²SCAN+rVV10", "program": "dft", "energy_above_hull_meV_per_atom": 25, "band_gap_eV": 1.14, "band_gap_with_spin_orbit_eV": 0.96, "magnetic_order": "none"}, "notes_on_the_results": {"notes": ["With 2% less and more volume (steps of 0.02 in ln V), and the shape and atoms relaxed, the pressure changes by +1.28 and −1.17 GPa, which is a bulk modulus of 61.3 GPa.", "The r²SCAN+rVV10 gap changes by +50 meV when squeezed and by −49 meV when stretched, so dE/d ln V is −2.47 eV and dE/dP is 40.3 meV per GPa.", "The least direct gap changes by +10 meV when squeezed and by −21 meV when stretched. Those make no single slope. The squeezed side alone gives a dE/d ln V of −0.49 eV and the stretched side −1.06, and neither counts as a result."]}, "run_times": {"this_property": ["r²SCAN+rVV10 relaxation in a fixed cell, 3 runs (8 atoms, 256 k-points): from 6 s (2 steps) to 8 s (3 steps) on 16 vCPUs (AMD EPYC), summing to 21 s.", "r²SCAN+rVV10 single point with band energies, 3 runs (8 atoms, 54 k-points, bands at 26 k-points): 8 to 9 s each on 4 vCPUs (AMD EPYC), summing to 25 s.", "Together these used 7.3 vCPU-minutes."]}}